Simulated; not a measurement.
{"formula": "KAlH4P4O14", "space_group": "P-1", "property": "vacancy", "of": {"defect": "P vacancy", "site": ["P", "2i", 0.3156, 0.2368, 0.3175], "charge": 0}, "method": {"name": "r²SCAN+rVV10 supercell, relaxed in a fixed cell", "program": "dft", "known_error": "In 25 pure metals the vacancy's energy was 0.3 eV from the measured one on average and up to 1.1 eV off, and five vacancies other than O's in compounds with a gap were 0.2 to 1.1 eV too low; no alloy or metallic compound was checked, and of magnetic compounds only two oxides, whose O vacancies were 0.3 and 0.9 eV too high."}, "notes": ["It is in a supercell of 120 atoms that repeats every 10.5 Å.", "In the compound the chemical potential of P is at most its element's, and wherever it is lower, the vacancy costs less by as much.", "Only the neutral defect was calculated, though in a crystal with a gap a charged one may cost less.", "An element's sites are numbered in the order in which the structure lists them.", "The remaining notes are on the crystal's structure and ground state.", "The gap in r²SCAN+rVV10 is typically 20 to 30% too narrow, by our tests."], "values": {"formation_energy_with_its_atom_put_in_its_element_eV": 10.66, "the_same_with_no_atom_moved_eV": 16.43, "element_as": "black P (space group Cmce; measured enthalpies usually start from red P or else from white P, which lies higher)", "change_of_net_moment_muB": 1.0}, "structure": {"cell": {"a": 4.849, "b": 7.377, "c": 7.648, "alpha": 82.54, "beta": 84.25, "gamma": 74.63}, "sites": [["K", "1a", 0, 0, 0], ["Al", "1c", 0, 0.5, 0], ["H", "2i", 0.1224, 0.7878, 0.4156], ["H", "2i", 0.3093, 0.9965, 0.616], ["P", "2i", 0.3156, 0.2368, 0.3175], ["P", "2i", 0.4214, 0.6085, 0.2294], ["O", "2i", 0.1667, 0.2779, 0.1478], ["O", "2i", 0.1638, 0.1614, 0.4794], ["O", "2i", 0.2483, 0.629, 0.0709], ["O", "2i", 0.2644, 0.4111, 0.8129], ["O", "2i", 0.3054, 0.7807, 0.3364], ["O", "2i", 0.3696, 0.4319, 0.3606], ["O", "2i", 0.3817, 0.8982, 0.7174]], "relaxed_in": "r²SCAN+rVV10", "starting_structure": "a calculated one from the Materials Project"}, "ground_state": {"method": "r²SCAN+rVV10", "program": "dft", "energy_above_hull_meV_per_atom": 0, "magnetic_order": "none"}, "notes_on_the_results": {"notes": ["Of the sites that DFT relaxed, the cheapest is P1.", "Relaxing moves the nearest atoms: 4 O by between 0.17 Å inwards and 0.09 Å outwards. That counts only the distance from the site, and the whole move is up to 2.35 Å. The distances that shorten by 0.4 Å or more, to under 3.6 Å, are 1 O–P from 3.58 to 1.57 Å, 2 O–O from 2.50 to 1.34 Å, 1 K–O from 4.07 to 2.82 Å, 1 K–O from 4.14 to 3.08 Å, 1 H–K from 3.39 to 2.85 Å, 1 K–O from 3.67 to 3.21 Å and 35 more, which may include new bonds. Further out, 1 K and 1 H move by 1.7 to 2.8 Å.", "The crystal's gap in r²SCAN+rVV10 is 6.52 eV, and the vacancy leaves 1.0 electrons in it, about 1.1 eV above the valence band, and 1.0 empty states in it, about 3.0 eV above the valence band.", "A learned potential (PET-OMat) gave DFT its first guess. It also pushed the atoms around this vacancy to look for other minima, and the lowest that it reached in that way led DFT to a higher form. Ten further starting structures for DFT, on one of the sites, had a new bond or two between the vacancy's anions, or one anion moved into the empty site. One of the second kind gave the lowest form. Such a starting structure might lower another site too. Also relaxed: P1 from a pushed guess, 0.82 eV higher (its largest move is H's 2.89 Å, its shortest new contact is H–O at 0.96 Å and its highest filled level lies about 0.4 eV above the valence band); P1 from a starting structure with an anion in the empty site, 1.10 eV higher (its largest move is O's 1.66 Å, its shortest new contact is O–O at 1.29 Å and its highest filled level lies about 1.3 eV above the valence band); P1 from a starting structure with bonded anions, 1.14 eV higher (its largest move is O's 1.29 Å, its shortest new contact is O–O at 1.26 Å and its highest filled level lies about 1.5 eV above the valence band); P1 from a starting structure with bonded anions, 1.21 eV higher; P1 from a starting structure with an anion in the empty site, 1.37 eV higher; P1 from the undistorted crystal, 1.76 eV higher; P1 from a starting structure with bonded anions, 1.87 eV higher. A further site was relaxed only with that potential, which puts P2 higher, though it can misrank them."]}, "run_times": {"this_property": ["The learned potential PET-OMat, relaxations of a supercell with a vacancy (119 atoms, 2 defect positions): 6.5 min on 16 vCPUs (AMD EPYC).", "r²SCAN+rVV10 relaxation in a fixed cell, 25 runs (8 k-points): from 27 s (120 atoms, 6 steps) to 4.8 min (119 atoms, spin-polarised, 14 steps) on 16 vCPUs, summing to 68 min.", "r²SCAN+rVV10 single point, 29 runs: from 5 s (24 atoms, 40 k-points) to 3.4 min (119 atoms, 8 k-points, spin-polarised) on 16 vCPUs, summing to 35 min.", "Together these used 29 vCPU-hours.", "Its runs, timed or not, include those on the perfect crystal, but not any shared ones behind its element's energy."]}}